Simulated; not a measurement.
{"formula": "La3Rh4Ga2Si2", "space_group": "Immm", "property": "orbital make-up of the electronic states", "method": {"name": "r²SCAN, with Löwdin's projections of the states", "program": "our DFT code", "known_error": "In our tests on 61 crystals, our DFT code and VASP agreed within 0.05 eV on a centre and 1 point on a share nine times in ten, but another choice of orbitals often changes a share by 10 to 60% of itself, and typically moves a centre by 0.1 eV, or by 0.3 for an early metal's d and 0.7 for a metal's p."}, "notes": ["Our DFT code projects the states on free atoms' orbitals, made orthogonal by Löwdin's method, and our own script averages over energy, so counts and shares are approximate.", "A shell's centre is the mean energy of the middle 80% of its filled states, over all its element's atoms, and its marks are the means around their 10% and 90% points. Its count includes its share of the bonds, so a formally empty shell has one too.", "Energies are from the Fermi level, and states are counted down to −12 eV, or −17 for La 5d, Ga 4s, Ga 4p and Si 3p. A shell may have gaps between its marks, so its centre is a mean and needn't be a level. Weight in a distant band can pull a mark far out, and the centre too.", "Densities of states are of both spins, and are converged to about 5%, except beside narrow peaks and in dips. Those at the Fermi level are averaged over about 0.1 eV, so beside a steep edge they take in its tail.", "The rest of the states lies in shells that aren't named, such as most elements' outer s, or in no orbital, as between the atoms. Most metals' empty p shells aren't projected on, so their neighbours' counts and shares take in part of that weight.", "The d shell of La is wide enough to take in part of the neighbours' states, so its weight in the filled states and at the Fermi level can be too high.", "The f shell of La is empty in the free atom, so its count is mixed in from other states, and its weight in the filled states and at the Fermi level depends much on the projection."], "caution": "The crystal's structure or ground state is in some doubt; see the notes after the results.", "structure": {"cell": {"a": 4.172, "b": 4.135, "c": 25.681}, "sites": [["La", "2a", 0, 0, 0], ["La", "4j", 0.5, 0, 0.3543], ["Rh", "4i", 0, 0, 0.2497], ["Rh", "4j", 0.5, 0, 0.1081], ["Ga", "4i", 0, 0, 0.4493], ["Si", "4j", 0.5, 0, 0.2025]], "relaxed_in": "r²SCAN", "starting_structure": "a calculated one, made by putting other elements into a structure from the Materials Project or the Crystallography Open Database and relaxing it with the learned potential PET-OMat"}, "values": {"filled_shells": {"La 5d": {"electrons_per_atom": 2.0, "centre_eV": -2.5, "lower_mark_eV": -6.7, "upper_mark_eV": -0.3}, "La 4f": {"electrons_per_atom": 0.2, "centre_eV": -1.74, "lower_mark_eV": -4.3, "upper_mark_eV": -0.2}, "Rh 4d": {"electrons_per_atom": 8.4, "centre_eV": -2.79, "lower_mark_eV": -4.8, "upper_mark_eV": -1.5}, "Ga 4s": {"electrons_per_atom": 1.1, "centre_eV": -6.44, "lower_mark_eV": -7.6, "upper_mark_eV": -2.9}, "Ga 4p": {"electrons_per_atom": 2.1, "centre_eV": -2.1, "lower_mark_eV": -5.2, "upper_mark_eV": -0.2}, "Si 3p": {"electrons_per_atom": 2.7, "centre_eV": -3.73, "lower_mark_eV": -5.4, "upper_mark_eV": -0.9}}, "states_at_the_fermi_level_per_eV_per_atom": 0.59, "mean_states_per_eV_per_atom_in_ranges_from_the_fermi_level": {"−1.5 to 0 eV": 0.53, "−0.3 to 0 eV": 0.6, "0 to 0.3 eV": 0.57, "0 to 1.5 eV": 0.72}, "shares_at_the_fermi_level_percent": {"La 5d": 33, "Ga 4p": 25, "Rh 4d": 22, "Si 3p": 8, "La 4f": 4, "Ga 4s": 1, "the rest": 8}, "states_at_the_fermi_level_per_eV_per_atom_of_its_element": {"La 5d": 0.72, "La 4f": 0.086, "Rh 4d": 0.35, "Ga 4s": 0.03, "Ga 4p": 0.82, "Si 3p": 0.25}}, "ground_state": {"method": "r²SCAN", "program": "our DFT code", "energy_above_hull_meV_per_atom": 5, "magnetic_order": "ferromagnetic", "kind_of_order_is_decided_in_this_method": false}, "notes_on_the_results": {"notes": ["Within 1.5 eV of the Fermi level the density of states, per eV and atom and averaged over about 0.1 eV, is highest (0.95) at +0.80 eV. It stays above half of that from −0.53 to +1.48 eV. Within 1.5 eV of the Fermi level it is lowest (0.42) at the upper end of that range.", "The remaining notes are on the crystal's structure and ground state.", "The magnetic order is undecided, since no order with opposed spins was tried. DFT often gives a metal weak moments that the real one lacks, so this one's may not be real."]}, "run_times": {"this_property": ["Our DFT code, r²SCAN single point with density of states (11 atoms, 9×9×9 k-mesh, 16×16×16 k-mesh for the density of states, spin-polarised): 3.1 min on 16 vCPUs (AMD EPYC)."]}}